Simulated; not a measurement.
{"formula": "Sr4Tl2N", "space_group": "I4_1/amd", "property": "orbital make-up of the electronic states", "method": {"name": "r²SCAN, with Löwdin's projections of the states", "program": "our DFT code", "known_error": "In our tests on 61 crystals, our DFT code and VASP agreed within 0.05 eV on a centre and 1 point on a share nine times in ten, but another choice of orbitals often changes a share by 10 to 60% of itself, and typically moves a centre by 0.1 eV, or by 0.3 for an early metal's d and 0.7 for a metal's p."}, "notes": ["Our DFT code projects the states on free atoms' orbitals, made orthogonal by Löwdin's method, and our own script averages over energy, so counts and shares are approximate.", "A shell's centre is the mean energy of the middle 80% of its filled states, over all its element's atoms, and its marks are the means around their 10% and 90% points. Its count includes its share of the bonds, so a formally empty shell has one too.", "What a shell has below the lowest energy that is counted, as in the 2s bands of N, O and F, is left out, so its count can be short.", "Energies are from the Fermi level, and states are counted down to −12 eV, or −17 for Tl 6s. A shell may have gaps between its marks, so its centre is a mean and needn't be a level. Weight in a distant band can pull a mark far out, and the centre too.", "Densities of states are of both spins, and are converged to about 5%, except beside narrow peaks and in dips. Those at the Fermi level are averaged over about 0.1 eV, so beside a steep edge they take in its tail.", "The rest of the states lies in shells that aren't named, such as most elements' outer s, or in no orbital, as between the atoms. Most metals' empty p shells aren't projected on, so their neighbours' counts and shares take in part of that weight.", "The empty d shell of Sr is projected on for the shares, and not for the counts.", "The d shell of Sr is wide enough to take in part of the neighbours' states, so its weight at the Fermi level can be too high.", "These states are calculated without spin–orbit coupling, which would split Tl 6p."], "values": {"filled_shells": {"Tl 6s": {"electrons_per_atom": 1.6, "centre_eV": -6.17, "lower_mark_eV": -7.2, "upper_mark_eV": -4.5}, "Tl 6p": {"electrons_per_atom": 2.9, "centre_eV": -0.91, "lower_mark_eV": -3.3, "upper_mark_eV": -0.2}, "N 2p": {"electrons_per_atom": 4.9, "centre_eV": -1.77, "lower_mark_eV": -2.5, "upper_mark_eV": -1.0}}, "states_at_the_fermi_level_per_eV_per_atom": 0.45, "mean_states_per_eV_per_atom_in_ranges_from_the_fermi_level": {"−1.5 to 0 eV": 0.74, "−0.3 to 0 eV": 0.52, "0 to 0.3 eV": 0.28, "0 to 1.5 eV": 0.33}, "shares_at_the_fermi_level_percent": {"Tl 6p": 50, "Sr 4d": 44, "N 2p": 2, "Tl 6s": 1, "the rest": 4}, "states_at_the_fermi_level_per_eV_per_atom_of_its_element": {"Sr 4d": 0.34, "Tl 6s": 0.009, "Tl 6p": 0.78, "N 2p": 0.048}}, "structure": {"origin_choice": 2, "cell": {"a": 5.242, "c": 30.538}, "sites": [["Sr", "8e", 0, 0.25, 0.1255], ["Sr", "8e", 0, 0.25, 0.7924], ["Tl", "8e", 0, 0.25, 0.286], ["N", "4a", 0, 0.75, 0.125]], "relaxed_in": "r²SCAN", "starting_structure": "a calculated one, made by putting other elements into a structure from the Materials Project or the Crystallography Open Database and relaxing it with the learned potential PET-OMat"}, "ground_state": {"method": "r²SCAN", "program": "our DFT code", "energy_above_hull_meV_per_atom": 0, "magnetic_order": "none"}, "notes_on_the_results": {"notes": ["Within 1.5 eV of the Fermi level the density of states, per eV and atom and averaged over about 0.1 eV, is highest (0.94) at −1.15 eV. It stays above half of that from −1.53 to −0.03 eV, which reaches beyond those 1.5 eV. Within 1.5 eV of the Fermi level it is lowest (0.16) at +0.50 eV."]}, "run_times": {"this_property": ["Our DFT code, r²SCAN single point with density of states, 4 runs (14 atoms, 13×13×13 k-mesh for the density of states, spin-polarised): from 2.1 min (11×11×11 k-mesh) to 3.4 min (7×7×7 k-mesh) on 16 vCPUs, summing to 11 min.", "Of these, the runs added for the analysis of the shells (methods run: r²SCAN) used 88 vCPU-minutes.", "Of these, the runs added for the analysis of the Fermi level (methods run: r²SCAN) used 85 vCPU-minutes.", "A calculation may also rest on runs that weren't added for it."]}}